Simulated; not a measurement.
{"material": "Au₃Zn on ZnO(0001)", "family": "contacts to zinc oxide and gallium oxide", "design": {"semiconductor": "ZnO", "face": "(0001)", "contact": "Au3Zn"}, "name": "Au₃Zn on ZnO(0001)", "semiconductor": "ZnO", "semiconductor_face": "(0001)", "contact": "Au3Zn", "contact_structure": "relaxed from COD 1510522", "contact_space_group": "Cmce", "spin": "none, so any magnetic order is left out", "terminating_element": null, "segregated_element": null, "method": "Periodic cells of alternating semiconductor and contact, each with two interfaces and its own orientation of the contact, which takes the strain. The learned potential PET-MAD chose each cell's endings and arrangement. Our DFT code then relaxed all but the semiconductor's middle in r²SCAN (PAW, 480 eV). A barrier joins r²SCAN's Fermi level to the bulk's HSE06 band edges through the electrostatic potential in that middle, with spin–orbit coupling in the valence edge. It is the named face's, and the interface energy is the mean of that face's and the opposite one's. The interface energy is against the bulk semiconductor and the strained contact, whose strain energy is the learned potential's, at the chemical potentials given, which are in the middle of any range that is left free, and against the pure element for any added atoms. That with no reservoir has each cell at the potentials that favour it least, of those that the two crystals allow. A relaxation has settled once its forces are under 0.12 eV/Å and the next step promises under 0.03 eV, or once they are under 0.35 eV/Å and two steps have gained under 0.03 eV.", "check_against_measurements": {"summary": "This method failed its comparison with measurements on such contacts. Against published electron barriers of 28 contacts on ZnO and β-Ga₂O₃, it was 0.57 eV off (root mean square), and 0.28 eV too low on average. The difference between two contacts was 0.75 eV off, which is worse than the 0.25 eV of predicting none, as it makes barriers vary with the metal far more than measured ones do. Compounds and interface energies are unchecked. That comparison came before the search was made to favour stoichiometric faces, and a rerun of most of its cases was still worse than predicting none. The calculated gaps of ZnO and β-Ga₂O₃ are only 2.50 and 4.19 eV, against a measured 3.35 (as quoted in Allen's thesis, University of Canterbury, 2008) and 4.88 (as quoted by Mock et al., Physical Review B 96, 245205, 2017), so hole barriers are probably too low. So these values are this method's, and aren't known to be a real contact's.", "properties": {}}, "notes": ["with one cell, the barrier is that of the arrangement found, and another search could give a different one", "on this polar face the barrier is rough, as the potential's slope in the semiconductor's middle is followed in a straight line to the face", "every interface is clean and at 0 K; the search lets the outer 3 to 4 Å of each crystal mix, which for a reactive metal can take up most or all of the contact, as that may be only 11 Å thick", "the search is short and can miss the lowest arrangement, and the barriers have no image lowering or band bending", "the k-mesh is shifted to leave out the zone's centre, so states at a band's very edge aren't sampled; a negative barrier means that the Fermi level lies in the band, and its size is rough", "VASP supplied the band edges' small steps from the k-mesh to the true extrema, and the spin–orbit shift", "in choosing the cells, any more or less O than a stoichiometric face has was priced at whichever end of the semiconductor's range of chemical potentials favours it least", "the search could add or remove outer atoms, so the element that meets the contact needn't be the one that usually ends this face"], "caution": "Some of these results are doubtful; see the notes after them.", "electron_barrier_eV": -0.21, "hole_barrier_eV": 2.71, "hse06_band_gap_eV": 2.5, "interface_energy_J_per_m2": 1.07, "interface_energy_with_no_reservoir_J_per_m2": 1.18, "values_are": "means over the cells", "cells_without_a_result": 0, "barrier_standard_error_eV": 0.27, "barrier_standard_error_is": "from the 0.27 eV by which such a contact's cells usually scatter", "chemical_potentials_against_the_elements_eV": {"Zn": -0.31, "O": -2.97, "Au": -0.1}, "cells": [{"contact_face": "(001)", "contact_strains_percent": [-1.1, -2.5], "area_angstrom2": 45.4, "formula": "Au24O45Zn55", "electron_barrier_eV": -0.21, "hole_barrier_eV": 2.71, "interface_energy_J_per_m2": 1.07, "rough_electron_barrier_at_the_opposite_face_eV": 1.4, "k_mesh": [6, 4, 1], "largest_force_eV_per_angstrom": 0.045, "relaxation_settled": true, "thickest_mixed_layer_angstrom": 0.0, "contact_atoms": 34, "contact_atoms_over_3.6_angstrom_from_the_semiconductors": 21, "structure_from_the_learned_potential": {"lattice_angstrom": [[0.0, 5.61, 0.0], [-8.097, -2.805, 0.0], [0.21, 1.46, 36.664]], "species": ["Au", "Au", "Zn", "Zn", "Au", "Au", "Au", "Au", "Au", "Zn", "Zn", "O", "O", "O", "O", "O", "Zn", "Zn", "Zn", "Zn", "Zn", "O", "O", "O", "O", "O", "Zn", "Zn", "Zn", "Zn", "Zn", "O", "O", "O", "O", "O", "Zn", "Zn", "Zn", "Zn", "Zn", "O", "O", "O", "O", "O", "Zn", "Zn", "Zn", "Zn", "Zn", "O", "O", "O", "O", "O", "Zn", "Zn", "Zn", "Zn", "Zn", "O", "O", "O", "O", "O", "Zn", "Zn", "Zn", "Zn", "Zn", "O", "O", "O", "O", "O", "Zn", "Zn", "Zn", "Zn", "Zn", "Zn", "Zn", "O", "O", "O", "O", "Zn", "Zn", "Zn", "O", "O", "O", "O", "Zn", "Zn", "Zn", "Zn", "Zn", "O", "O", "Zn", "Zn", "Au", "Au", "Au", "Au", "Au", "Au", "Au", "Zn", "Zn", "Au", "Au", "Au", "Au", "Zn", "Au", "Zn", "Au", "Au", "Au", "Au", "Au"], "cartesian_positions_angstrom": [[-1.476, 2.779, -15.368], [-5.424, 2.733, -15.345], [-5.608, -0.091, -15.297], [-1.304, -0.028, -15.127], [-3.383, 4.263, -13.98], [-7.567, 1.454, -13.727], [-7.598, -1.423, -13.717], [-3.313, 1.409, -13.74], [-5.42, 0.0, -12.67], [-5.375, 2.843, -12.591], [-1.44, 2.913, -12.619], [-4.91, 2.796, -10.744], [-1.611, 2.82, -10.758], [-6.43, -0.009, -10.645], [-8.079, 2.795, -10.724], [-3.269, -0.009, -10.682], [-3.254, 1.837, -10.164], [-8.062, -0.987, -10.154], [-1.617, 4.76, -10.169], [-6.555, 1.851, -10.052], [-4.804, -0.96, -10.018], [-3.239, 1.885, -8.169], [-0.005, 1.877, -8.155], [-1.617, 4.68, -8.153], [-6.473, 1.866, -8.083], [-4.856, -0.951, -8.06], [-3.221, 0.015, -7.528], [-8.109, -2.796, -7.523], [-6.492, -0.013, -7.499], [-1.62, 2.818, -7.543], [-4.847, 2.782, -7.481], [-6.482, -0.001, -5.516], [-3.234, 0.006, -5.536], [-4.854, 2.801, -5.505], [-0.004, 0.004, -5.532], [-1.62, 2.807, -5.548], [-0.008, 1.87, -4.913], [-4.853, -0.93, -4.916], [-6.484, 1.871, -4.912], [-1.621, 4.672, -4.917], [-3.229, 1.869, -4.909], [0.0, 1.87, -2.929], [-4.858, -0.935, -2.929], [-6.478, 1.87, -2.929], [-1.619, 4.675, -2.929], [-3.239, 1.87, -2.929], [-6.478, 0.0, -2.296], [-3.239, 0.0, -2.296], [-4.858, 2.805, -2.296], [0.0, 0.0, -2.296], [-1.619, 2.805, -2.296], [-6.478, 0.0, -0.316], [-3.239, 0.0, -0.316], [-4.858, 2.805, -0.316], [0.0, 0.0, -0.316], [-1.619, 2.805, -0.316], [0.0, 1.87, 0.316], [-4.858, -0.935, 0.316], [-6.478, 1.87, 0.316], [-1.619, 4.675, 0.316], [-3.239, 1.87, 0.316], [0.0, 1.87, 2.296], [-4.858, -0.935, 2.296], [-6.478, 1.87, 2.296], [-1.619, 4.675, 2.296], [-3.239, 1.87, 2.296], [-6.478, 0.0, 2.929], [-3.239, 0.0, 2.929], [-4.858, 2.805, 2.929], [0.0, 0.0, 2.929], [-1.619, 2.805, 2.929], [-6.482, -0.0, 4.918], [-3.239, -0.0, 4.924], [-4.858, 2.803, 4.91], [0.004, 0.0, 4.918], [-1.62, 2.803, 4.91], [-0.007, 1.87, 5.527], [-4.865, -0.943, 5.521], [-6.472, 1.87, 5.526], [-1.614, 4.668, 5.522], [-3.24, 1.876, 5.522], [-4.848, 2.797, 8.163], [-1.631, 2.797, 8.163], [-4.874, -0.955, 7.517], [-0.022, 1.874, 7.521], [-1.604, 4.655, 7.518], [-6.456, 1.874, 7.52], [0.013, -0.001, 8.097], [-3.24, -0.001, 8.035], [-6.492, -0.001, 8.097], [-3.24, 1.885, 7.516], [-3.242, -0.007, 10.002], [0.03, -0.001, 10.084], [-6.513, 0.0, 10.084], [-3.241, 1.768, 10.88], [-6.483, 1.842, 10.792], [-1.625, 4.722, 10.7], [-4.86, -0.886, 10.703], [-8.098, -0.965, 10.787], [-4.831, 2.8, 10.196], [-1.651, 2.799, 10.194], [-5.045, 3.311, 12.971], [-1.417, 3.32, 12.973], [-1.811, 0.383, 12.988], [-4.656, 0.381, 12.994], [-7.299, -0.865, 13.325], [-7.261, 1.941, 13.335], [-3.227, 2.355, 14.532], [-5.18, 4.266, 15.454], [-1.277, 4.262, 15.462], [-5.532, 1.365, 15.413], [-0.921, 1.363, 15.404], [-3.228, 0.387, 16.587], [-7.258, 2.782, 16.824], [-7.294, -0.023, 16.83], [-3.235, 3.219, 17.313], [-0.983, 4.199, 18.403], [-1.244, 1.379, 18.354], [-5.496, -1.413, 18.4], [-5.218, 1.376, 18.362], [-3.248, -0.397, 19.494], [-7.309, -0.01, 19.902], [-7.279, 2.8, 19.892], [-3.227, 2.37, 20.1]]}, "structure_relaxed_in_r2scan": {"lattice_angstrom": [[0.0, 5.61, 0.0], [-8.097, -2.805, 0.0], [0.212, 1.497, 36.665]], "species": ["Au", "Au", "Zn", "Zn", "Au", "Au", "Au", "Au", "Au", "Zn", "Zn", "O", "O", "O", "O", "O", "Zn", "Zn", "Zn", "Zn", "Zn", "O", "O", "O", "O", "O", "Zn", "Zn", "Zn", "Zn", "Zn", "O", "O", "O", "O", "O", "Zn", "Zn", "Zn", "Zn", "Zn", "O", "O", "O", "O", "O", "Zn", "Zn", "Zn", "Zn", "Zn", "O", "O", "O", "O", "O", "Zn", "Zn", "Zn", "Zn", "Zn", "O", "O", "O", "O", "O", "Zn", "Zn", "Zn", "Zn", "Zn", "O", "O", "O", "O", "O", "Zn", "Zn", "Zn", "Zn", "Zn", "Zn", "Zn", "O", "O", "O", "O", "Zn", "Zn", "Zn", "O", "O", "O", "O", "Zn", "Zn", "Zn", "Zn", "Zn", "O", "O", "Zn", "Zn", "Au", "Au", "Au", "Au", "Au", "Au", "Au", "Zn", "Zn", "Au", "Au", "Au", "Au", "Zn", "Au", "Zn", "Au", "Au", "Au", "Au", "Au"], "cartesian_positions_angstrom": [[-1.458, 2.797, -15.355], [-5.432, 2.75, -15.344], [-5.599, -0.091, -15.288], [-1.315, -0.016, -15.072], [-3.376, 4.273, -13.941], [-7.558, 1.448, -13.725], [-7.594, -1.428, -13.703], [-3.348, 1.437, -13.751], [-5.428, 0.004, -12.653], [-5.374, 2.847, -12.592], [-1.448, 2.869, -12.626], [-4.927, 2.798, -10.739], [-1.605, 2.819, -10.76], [-6.422, -0.012, -10.636], [-8.08, 2.794, -10.743], [-3.273, -0.008, -10.677], [-3.261, 1.84, -10.178], [-8.056, -0.99, -10.157], [-1.619, 4.761, -10.18], [-6.566, 1.848, -10.048], [-4.799, -0.962, -10.005], [-3.241, 1.886, -8.175], [-0.006, 1.875, -8.156], [-1.617, 4.68, -8.158], [-6.477, 1.864, -8.079], [-4.857, -0.954, -8.049], [-3.219, 0.017, -7.533], [-8.112, -2.796, -7.52], [-6.494, -0.014, -7.497], [-1.622, 2.818, -7.546], [-4.846, 2.778, -7.478], [-6.482, -0.003, -5.512], [-3.233, 0.006, -5.538], [-4.854, 2.799, -5.501], [-0.005, 0.003, -5.53], [-1.62, 2.807, -5.549], [-0.009, 1.871, -4.915], [-4.852, -0.93, -4.92], [-6.485, 1.871, -4.915], [-1.622, 4.672, -4.92], [-3.228, 1.868, -4.912], [0.0, 1.87, -2.929], [-4.858, -0.935, -2.929], [-6.478, 1.87, -2.929], [-1.619, 4.675, -2.929], [-3.239, 1.87, -2.929], [-6.478, 0.0, -2.296], [-3.239, 0.0, -2.296], [-4.858, 2.805, -2.296], [0.0, 0.0, -2.296], [-1.619, 2.805, -2.296], [-6.478, 0.0, -0.316], [-3.239, 0.0, -0.316], [-4.858, 2.805, -0.316], [0.0, 0.0, -0.316], [-1.619, 2.805, -0.316], [0.0, 1.87, 0.316], [-4.858, -0.935, 0.316], [-6.478, 1.87, 0.316], [-1.619, 4.675, 0.316], [-3.239, 1.87, 0.316], [0.0, 1.87, 2.296], [-4.858, -0.935, 2.296], [-6.478, 1.87, 2.296], [-1.619, 4.675, 2.296], [-3.239, 1.87, 2.296], [-6.478, 0.0, 2.929], [-3.239, 0.0, 2.929], [-4.858, 2.805, 2.929], [0.0, 0.0, 2.929], [-1.619, 2.805, 2.929], [-6.482, -0.005, 4.916], [-3.24, -0.006, 4.922], [-4.859, 2.797, 4.906], [0.004, -0.005, 4.916], [-1.621, 2.797, 4.906], [-0.007, 1.866, 5.529], [-4.866, -0.948, 5.523], [-6.471, 1.866, 5.53], [-1.614, 4.662, 5.521], [-3.24, 1.872, 5.524], [-4.849, 2.787, 8.181], [-1.633, 2.787, 8.175], [-4.878, -0.97, 7.51], [-0.025, 1.86, 7.516], [-1.605, 4.641, 7.508], [-6.455, 1.86, 7.517], [0.012, -0.015, 8.108], [-3.241, -0.013, 8.04], [-6.494, -0.014, 8.11], [-3.242, 1.877, 7.509], [-3.242, -0.042, 9.995], [0.032, -0.032, 10.085], [-6.517, -0.03, 10.088], [-3.241, 1.734, 10.873], [-6.479, 1.812, 10.802], [-1.628, 4.693, 10.719], [-4.857, -0.914, 10.721], [-8.105, -0.994, 10.791], [-4.829, 2.769, 10.201], [-1.656, 2.769, 10.193], [-5.05, 3.348, 13.018], [-1.421, 3.361, 13.013], [-1.791, 0.46, 12.956], [-4.671, 0.426, 12.976], [-7.294, -0.856, 13.313], [-7.272, 1.953, 13.328], [-3.232, 2.363, 14.548], [-5.177, 4.277, 15.489], [-1.289, 4.285, 15.489], [-5.531, 1.381, 15.442], [-0.924, 1.378, 15.422], [-3.231, 0.417, 16.613], [-7.268, 2.804, 16.828], [-7.291, -0.001, 16.817], [-3.224, 3.233, 17.322], [-0.976, 4.213, 18.399], [-1.234, 1.403, 18.385], [-5.5, -1.393, 18.39], [-5.218, 1.402, 18.388], [-3.241, -0.408, 19.47], [-7.303, 0.016, 19.897], [-7.274, 2.823, 19.882], [-3.218, 2.364, 20.12]]}}], "notes_on_the_results": {"notes": ["at electron barriers under 0.37 eV the Fermi level is inside r²SCAN's own conduction band, whose electrons may hold the barrier up", "the search could add or remove atoms at the chemical potentials given, as if from a reservoir, and the interface energy includes what that gained; had the two crystals been their only source, with pure elements left over, the same cells would give 1.18 J/m², or less if those elements reacted in turn"]}, "run_times": ["structure search with the learned potential PET-MAD (124 atoms): 639 s on 16 vCPUs (AMD EPYC).", "r²SCAN relaxation in our DFT code (124 atoms): 139 s on 16 vCPUs (AMD EPYC).", "r²SCAN single point in our DFT code (124 atoms): 577 s on 16 vCPUs (AMD EPYC)."]}